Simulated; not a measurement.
{"formula": "Ca3NiZn2", "space_group": "Pnma", "property": "relaxed structure and formation energy", "method": {"name": "r²SCAN", "program": "dft", "known_error": "On alloys and other crystals with few anions or none in our tests, it missed measured formation enthalpies by 0.05 eV per atom and volumes by 1.5% on average. Its competing phases and elements may have used any of our builds. Put on one zero, their energies agreed within 0.13 meV per atom in nine of ten, but about one magnetic run in fifty ended in another state."}, "notes": ["A learned potential took the relaxation's first steps, and DFT finished it. No distortion of lower symmetry was looked for, except any that an order of spins or orbitals brings, so the crystal may be unstable against one.", "The hull is built from a list of measured and predicted phases of these elements, in the same method. Most of those were relaxed by a learned potential and then loosely by DFT, which in a few left the potential's cell as it was.", "In our tests the cohesive energies of 22 transition metals missed by 0.4 eV per atom on average, and a compound carries its elements' errors in proportion.", "The states at the Fermi level are averaged over about 0.1 eV.", "A label such as Ca1 counts that element's sites, in the structure's order.", "The formation energy is relative to fcc Ca, ferromagnetic fcc Ni and hcp Zn.", "Our list of phases has no other structure of this formula, so none was compared."], "values": {"formation_energy_eV_per_atom": -0.213, "energy_above_hull_meV_per_atom": 0, "cohesive_energy_eV_per_atom": 2.52, "band_gap_eV": 0.0, "states_at_fermi_level_per_eV_per_atom": 0.68, "unenhanced_sommerfeld_coefficient_mJ_per_K2_per_mol_of_atoms": 1.61, "density_g_per_cm3": 3.42, "volume_Å3_per_atom": 25.03, "magnetic_order": "none", "dimensions_of_bonding": 3, "is_polar": false, "nearest_neighbours_Å": {"Ni–Zn": 2.43, "Ca–Ni": 2.96}, "neighbours": {"Ca1": "1 Ni at 3.05 Å, 5 Zn (2 at 3.13, 2 at 3.23 and 1 at 3.38 Å) and 7 Ca (2 at 3.94, 4 at 3.97 and 1 at 3.99 Å)", "Ca2": "2 Ni at 2.96 Å, 4 Zn (1 at 3.00, 2 at 3.11 and 1 at 3.22 Å) and 3 Ca (1 at 3.75 and 2 at 3.79 Å)", "Ca3": "3 Ni (1 at 2.99 and 2 at 3.08 Å), 5 Zn (1 at 3.04, 2 at 3.10 and 2 at 3.15 Å) and 5 Ca (2 at 3.64, 1 at 3.75 and 2 at 3.79 Å)", "Ni": "3 Zn (2 at 2.43 and 1 at 2.45 Å) and 6 Ca at 2.96 to 3.08 Å", "Zn1": "1 Ni at 2.45 Å and 7 Ca at 3.10 to 3.38 Å", "Zn2": "2 Ni at 2.43 Å (118° apart) and 7 Ca at 3.00 to 3.22 Å"}, "lowest_mixture_of_other_formulas": [{"formula": "Ca2Ni2Zn", "space_group": "Immm", "share_of_atoms": 0.417, "formation_energy_eV_per_atom": -0.2, "structure_is_from": "OQMD"}, {"formula": "Ca5Zn3", "space_group": "I4/mcm", "share_of_atoms": 0.333, "formation_energy_eV_per_atom": -0.191, "structure_is_from": "the Materials Project"}, {"formula": "CaZn", "space_group": "Pnma", "share_of_atoms": 0.25, "formation_energy_eV_per_atom": -0.252, "structure_is_by_analogy": true}], "energy_above_that_mixture_meV_per_atom": -3}, "structure": {"cell": {"a": 11.847, "b": 4.164, "c": 12.181}, "sites": [["Ca", "4c", 0.0573, 0.25, 0.1253], ["Ca", "4c", 0.2153, 0.25, 0.7931], ["Ca", "4c", 0.386, 0.25, 0.0523], ["Ni", "4c", 0.1245, 0.25, 0.3668], ["Zn", "4c", 0.294, 0.25, 0.4827], ["Zn", "4c", 0.4675, 0.25, 0.8158]], "relaxed_in": "r²SCAN", "before_relaxation": {"source": "a calculated one from the Alexandria database", "space_group": "Pnma", "cell": {"a": 11.976, "b": 4.153, "c": 12.278}, "sites": [["Ca", "4c", 0.0542, 0.25, 0.1266], ["Ca", "4c", 0.2189, 0.25, 0.7912], ["Ca", "4c", 0.3841, 0.25, 0.0506], ["Ni", "4c", 0.1243, 0.25, 0.3688], ["Zn", "4c", 0.2976, 0.25, 0.4844], ["Zn", "4c", 0.4734, 0.25, 0.8149]]}}, "notes_on_the_results": {"notes": ["The relaxed crystal is itself among the listed phases, one from Alexandria.", "No lower state came from starting with parallel or opposed spins."]}, "run_times": {"relaxation_and_ground_state": ["The learned potential PET-OMat, first guess at the structure, which DFT may not use (24 atoms): 9 s on 4 vCPUs (Intel Xeon).", "r²SCAN single point (24 atoms, 20 k-points, spin-polarised): 2.3 min on 4 vCPUs (AMD EPYC).", "r²SCAN single point, 11 runs: from 11 s (24 atoms, 81 k-points, light settings) to 65 s (24 atoms, 81 k-points, spin-polarised, light settings) on 16 vCPUs, summing to 6.4 min.", "r²SCAN relaxation (24 atoms, 84 k-points, 5 steps): 33 s on 16 vCPUs (AMD EPYC).", "r²SCAN single point with band energies (24 atoms, 90 k-points, bands at 94 k-points): 46 s on 16 vCPUs (AMD EPYC).", "Together these used 2.2 vCPU-hours."]}}